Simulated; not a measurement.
{"series": "Fluorite oxides with 1 Ca on cation sites and 1 anion vacancy, in a cell of 32 formula units, as a (111) film at 0% strain", "what_changes": "the host", "about": "These values are gathered from the members' own records, and the series may have further members that aren't given here. A pair of members is compared in the methods that have both. The methods disagree on it if two put it in opposite orders, each by more than any stated margin, and it's otherwise too close to tell if one is within that margin. Signs are counted likewise. A percentage is null where the mean size is within the margin. Agreement between methods doesn't show that they're right.", "quantities": [{"quantity": "the monoclinic (P2₁/c) phase's energy over that of the polar phase in the film's named orientation, in meV per formula unit", "methods_and_checks": ["DFT, from structures that the learned potential PET-MAD proposed. Each semilocal functional has its own relaxations, and any other method is a single point on those of r²SCAN+rVV10. A film is a bulk cell, strained from its own composition's stress-free polar phase. This phase takes its lowest orientation on that plane in r²SCAN+rVV10, while the polar one that it's set against isn't turned. The other methods mostly keep that orientation, which needn't be their lowest. The nearest checks against measurements follow, for r²SCAN+rVV10. The tetragonal phase's energy over the monoclinic's at 0 K, against the heats of that change in hot HfO2 and ZrO2: 28% too high on 2 values (mark 30%); the change is 98% off. This missed our marks. Whether the dopants with which one lab found a high remanent polarisation (Y, La, Sr, Ba, Nd, Sm and Er) favour polar over monoclinic HfO2, at 6.25%, more than those with a low one (Al, Ga, In, Mg, Co and Ni): 42 of 42 pairs go the right way. This met our marks. The order within either group wasn't tested. Which way HfO2's phases move with more Y, Sr, Ba, Mg or Ce, against experiment: 5 of 6 go the right way. This met our marks. The wrong one is Mg's."], "members": [{"member": "Hf0.5Zr0.5O2", "note": "Its own record lists a doubt. The cell that is listed as the monoclinic phase is strongly distorted, and lies 38% of the way to the tetragonal phase. In LDA, the monoclinic phase relaxed to a structure nearer to the polar phase.", "r²SCAN": 30.5, "PBEsol": 40.0, "HSE06": 19.0}, {"member": "HfO2", "note": "A cell that was begun as the Pbcn phase ended nearest to the monoclinic one, 4.6 meV per formula unit lower in r²SCAN+rVV10, and isn't counted. Its own record lists a doubt. The cell that is listed as the monoclinic phase is strongly distorted, and lies 26% of the way to the polar phase.", "r²SCAN": 27.3, "PBEsol": 37.8, "LDA": 59.8, "HSE06": 13.2}, {"member": "ZrO2", "r²SCAN+rVV10": 57.0, "r²SCAN": 57.5, "PBEsol": 51.6, "LDA": 56.7, "HSE06": 62.5}]}, {"quantity": "the tetragonal (P4₂/nmc) phase's energy over that of the polar phase in the film's named orientation, in meV per formula unit", "methods_and_checks": ["DFT, from structures that the learned potential PET-MAD proposed. Each semilocal functional has its own relaxations, and any other method is a single point on those of r²SCAN+rVV10. A film is a bulk cell, strained from its own composition's stress-free polar phase. This phase takes its lowest orientation on that plane in r²SCAN+rVV10, while the polar one that it's set against isn't turned. The other methods mostly keep that orientation, which needn't be their lowest. The nearest checks against measurements follow, for r²SCAN+rVV10. The tetragonal phase's energy over the monoclinic's at 0 K, against the heats of that change in hot HfO2 and ZrO2: 28% too high on 2 values (mark 30%); the change is 98% off. This missed our marks. Whether the dopants with which one lab found a high remanent polarisation (Y, La, Sr, Ba, Nd, Sm and Er) favour polar over monoclinic HfO2, at 6.25%, more than those with a low one (Al, Ga, In, Mg, Co and Ni): 42 of 42 pairs go the right way. This met our marks. The order within either group wasn't tested. Which way HfO2's phases move with more Y, Sr, Ba, Mg or Ce, against experiment: 5 of 6 go the right way. This met our marks. The wrong one is Mg's."], "members": [{"member": "Hf0.5Zr0.5O2", "r²SCAN+rVV10": 36.6, "r²SCAN": 40.2, "PBEsol": 34.8, "LDA": 22.1, "HSE06": 38.6}, {"member": "HfO2", "note": "Its own record lists a doubt. The cell that is listed as tetragonal is so only on average. It has distorted with the cell's own period, and only 37% of the Hf and Zr that could have eight bonds keep them. An undistorted tetragonal phase would lie higher.", "r²SCAN+rVV10": 53.5, "r²SCAN": 54.0, "PBEsol": 49.0, "LDA": 39.8}, {"member": "ZrO2", "r²SCAN+rVV10": 14.5, "r²SCAN": 19.4, "PBEsol": 14.7, "LDA": -1.6, "HSE06": 20.9}]}, {"quantity": "the best-oriented polar phase's energy over that of the polar phase in the film's named orientation, in meV per formula unit", "methods_and_checks": ["DFT, from structures that the learned potential PET-MAD proposed. Each semilocal functional has its own relaxations, and any other method is a single point on those of r²SCAN+rVV10. A film is a bulk cell, strained from its own composition's stress-free polar phase. This phase takes its lowest orientation on that plane in r²SCAN+rVV10, while the polar one that it's set against isn't turned. The other methods mostly keep that orientation, which needn't be their lowest. The nearest checks against measurements follow, for r²SCAN+rVV10. The tetragonal phase's energy over the monoclinic's at 0 K, against the heats of that change in hot HfO2 and ZrO2: 28% too high on 2 values (mark 30%); the change is 98% off. This missed our marks. Whether the dopants with which one lab found a high remanent polarisation (Y, La, Sr, Ba, Nd, Sm and Er) favour polar over monoclinic HfO2, at 6.25%, more than those with a low one (Al, Ga, In, Mg, Co and Ni): 42 of 42 pairs go the right way. This met our marks. The order within either group wasn't tested. Which way HfO2's phases move with more Y, Sr, Ba, Mg or Ce, against experiment: 5 of 6 go the right way. This met our marks. The wrong one is Mg's."], "members": [{"member": "Hf0.5Zr0.5O2", "r²SCAN+rVV10": 0.0, "r²SCAN": 0.0, "PBEsol": 0.0, "LDA": 0.0, "HSE06": 0.0}, {"member": "HfO2", "r²SCAN+rVV10": 0.0, "r²SCAN": 0.0, "PBEsol": 0.0, "LDA": 0.0, "HSE06": 0.0}, {"member": "ZrO2", "r²SCAN+rVV10": 0.0, "r²SCAN": 0.0, "PBEsol": 0.0, "LDA": 0.0, "HSE06": 0.0}], "agreement": {"margin": 2.0, "all methods": {"on_each_member's_sign": {"agree": 0, "disagree": 0, "too_close_to_tell": 3}, "on_each_pair's_order": {"agree": 0, "disagree": 0, "too_close_to_tell": 3}}, "r²SCAN against r²SCAN+rVV10": {"on_each_member's_sign": {"agree": 0, "disagree": 0, "too_close_to_tell": 3}, "on_each_pair's_order": {"agree": 0, "disagree": 0, "too_close_to_tell": 3}, "mean_difference": 0.0, "mean_absolute_difference_as_percent_of_the_mean_size": null, "mean_absolute_difference_in_changes_between_members_as_percent_of_their_mean_size": null}, "PBEsol against r²SCAN+rVV10": {"on_each_member's_sign": {"agree": 0, "disagree": 0, "too_close_to_tell": 3}, "on_each_pair's_order": {"agree": 0, "disagree": 0, "too_close_to_tell": 3}, "mean_difference": 0.0, "mean_absolute_difference_as_percent_of_the_mean_size": null, "mean_absolute_difference_in_changes_between_members_as_percent_of_their_mean_size": null}, "LDA against r²SCAN+rVV10": {"on_each_member's_sign": {"agree": 0, "disagree": 0, "too_close_to_tell": 3}, "on_each_pair's_order": {"agree": 0, "disagree": 0, "too_close_to_tell": 3}, "mean_difference": 0.0, "mean_absolute_difference_as_percent_of_the_mean_size": null, "mean_absolute_difference_in_changes_between_members_as_percent_of_their_mean_size": null}, "HSE06 against r²SCAN+rVV10": {"on_each_member's_sign": {"agree": 0, "disagree": 0, "too_close_to_tell": 3}, "on_each_pair's_order": {"agree": 0, "disagree": 0, "too_close_to_tell": 3}, "mean_difference": 0.0, "mean_absolute_difference_as_percent_of_the_mean_size": null, "mean_absolute_difference_in_changes_between_members_as_percent_of_their_mean_size": null}}}, {"quantity": "the polar phase's gap, in eV", "methods_and_checks": ["DFT, from structures that the learned potential PET-MAD proposed. Each semilocal functional has its own relaxations, and any other method is a single point on those of r²SCAN+rVV10. A film is a bulk cell, strained from its own composition's stress-free polar phase. The gap counts a defect's level. The nearest checks against measurements follow. The HSE06 gap, against a film of Hf0.5Zr0.5O2: 6% too high on 1 value (mark 10%). This met our marks."], "members": [{"member": "Hf0.5Zr0.5O2", "r²SCAN+rVV10": 3.96, "r²SCAN": 4.03, "PBEsol": 3.56, "LDA": 3.53, "HSE06": 5.11}, {"member": "HfO2", "r²SCAN+rVV10": 4.05, "r²SCAN": 4.13, "PBEsol": 3.64, "LDA": 3.59, "HSE06": 5.21}, {"member": "ZrO2", "r²SCAN+rVV10": 3.89, "r²SCAN": 3.95, "PBEsol": 3.49, "LDA": 3.46, "HSE06": 5.02}], "agreement": {"margin": 0.03, "all methods": {"on_each_member's_sign": {"agree": 3, "disagree": 0}, "on_each_pair's_order": {"agree": 3, "disagree": 0}}, "r²SCAN against r²SCAN+rVV10": {"on_each_member's_sign": {"agree": 3, "disagree": 0}, "on_each_pair's_order": {"agree": 3, "disagree": 0}, "mean_difference": 0.07, "mean_absolute_difference_as_percent_of_the_mean_size": 1.8, "mean_absolute_difference_in_changes_between_members_as_percent_of_their_mean_size": 12.5}, "PBEsol against r²SCAN+rVV10": {"on_each_member's_sign": {"agree": 3, "disagree": 0}, "on_each_pair's_order": {"agree": 3, "disagree": 0}, "mean_difference": -0.403, "mean_absolute_difference_as_percent_of_the_mean_size": 10.2, "mean_absolute_difference_in_changes_between_members_as_percent_of_their_mean_size": 6.2}, "LDA against r²SCAN+rVV10": {"on_each_member's_sign": {"agree": 3, "disagree": 0}, "on_each_pair's_order": {"agree": 3, "disagree": 0}, "mean_difference": -0.44, "mean_absolute_difference_as_percent_of_the_mean_size": 11.1, "mean_absolute_difference_in_changes_between_members_as_percent_of_their_mean_size": 18.7}, "HSE06 against r²SCAN+rVV10": {"on_each_member's_sign": {"agree": 3, "disagree": 0}, "on_each_pair's_order": {"agree": 3, "disagree": 0}, "mean_difference": 1.15, "mean_absolute_difference_as_percent_of_the_mean_size": 28.9, "mean_absolute_difference_in_changes_between_members_as_percent_of_their_mean_size": 18.8}}}, {"quantity": "the barrier to uniform reversal by the tetragonal structure, in meV per formula unit", "methods_and_checks": ["DFT, from structures that the learned potential PET-MAD proposed. Each semilocal functional has its own relaxations, and any other method is a single point on those of r²SCAN+rVV10. A film is a bulk cell, strained from its own composition's stress-free polar phase. A barrier is its top over the starting state, so it leaves out the larger climb from any lower structure on the way. Barriers have no measured values. The nearest checks against measurements follow, for r²SCAN+rVV10. The steepest slope of a uniform reversal's energy against its polarisation, on the route where it's least, against the coercive fields along c of (111) HfO2 films with Ce, Y or Zr: 7.7 times as large on 5 values (mark 50%). This missed our marks. Films switch by nuclei and moving walls."], "members": [{"member": "Hf0.5Zr0.5O2", "r²SCAN+rVV10": 49.5, "r²SCAN": 49.0, "PBEsol": 47.2, "LDA": 44.0, "HSE06": 47.5}, {"member": "HfO2", "r²SCAN+rVV10": 66.8, "r²SCAN": 70.2, "PBEsol": 62.1, "LDA": 61.2, "HSE06": 62.6}, {"member": "ZrO2", "r²SCAN+rVV10": 32.5, "r²SCAN": 31.8, "PBEsol": 31.8, "LDA": 28.4, "HSE06": 30.9}], "agreement": {"margin": 2.0, "all methods": {"on_each_member's_sign": {"agree": 3, "disagree": 0}, "on_each_pair's_order": {"agree": 3, "disagree": 0}}, "r²SCAN against r²SCAN+rVV10": {"on_each_member's_sign": {"agree": 3, "disagree": 0}, "on_each_pair's_order": {"agree": 3, "disagree": 0}, "mean_difference": 0.733, "mean_absolute_difference_as_percent_of_the_mean_size": 3.1, "mean_absolute_difference_in_changes_between_members_as_percent_of_their_mean_size": 12.0}, "PBEsol against r²SCAN+rVV10": {"on_each_member's_sign": {"agree": 3, "disagree": 0}, "on_each_pair's_order": {"agree": 3, "disagree": 0}, "mean_difference": -2.57, "mean_absolute_difference_as_percent_of_the_mean_size": 5.2, "mean_absolute_difference_in_changes_between_members_as_percent_of_their_mean_size": 11.7}, "LDA against r²SCAN+rVV10": {"on_each_member's_sign": {"agree": 3, "disagree": 0}, "on_each_pair's_order": {"agree": 3, "disagree": 0}, "mean_difference": -5.07, "mean_absolute_difference_as_percent_of_the_mean_size": 10.2, "mean_absolute_difference_in_changes_between_members_as_percent_of_their_mean_size": 4.4}, "HSE06 against r²SCAN+rVV10": {"on_each_member's_sign": {"agree": 3, "disagree": 0}, "on_each_pair's_order": {"agree": 3, "disagree": 0}, "mean_difference": -2.6, "mean_absolute_difference_as_percent_of_the_mean_size": 5.2, "mean_absolute_difference_in_changes_between_members_as_percent_of_their_mean_size": 7.6}}}, {"quantity": "the barrier to uniform reversal across the cation planes, in meV per formula unit", "methods_and_checks": ["DFT, from structures that the learned potential PET-MAD proposed. Each semilocal functional has its own relaxations, and any other method is a single point on those of r²SCAN+rVV10. A film is a bulk cell, strained from its own composition's stress-free polar phase. A barrier is its top over the starting state, so it leaves out the larger climb from any lower structure on the way. Barriers have no measured values. The nearest checks against measurements follow, for r²SCAN+rVV10. The steepest slope of a uniform reversal's energy against its polarisation, on the route where it's least, against the coercive fields along c of (111) HfO2 films with Ce, Y or Zr: 7.7 times as large on 5 values (mark 50%). This missed our marks. Films switch by nuclei and moving walls."], "members": [{"member": "Hf0.5Zr0.5O2", "r²SCAN+rVV10": 151.6, "r²SCAN": 162.4, "PBEsol": 152.7, "LDA": 153.1, "HSE06": 178.7}, {"member": "HfO2", "r²SCAN+rVV10": 166.3, "r²SCAN": 177.3, "PBEsol": 166.6, "LDA": 163.7, "HSE06": 193.0}, {"member": "ZrO2", "r²SCAN+rVV10": 133.4, "r²SCAN": 144.0, "PBEsol": 136.7, "LDA": 136.6, "HSE06": 163.2}], "agreement": {"margin": 2.0, "all methods": {"on_each_member's_sign": {"agree": 3, "disagree": 0}, "on_each_pair's_order": {"agree": 3, "disagree": 0}}, "r²SCAN against r²SCAN+rVV10": {"on_each_member's_sign": {"agree": 3, "disagree": 0}, "on_each_pair's_order": {"agree": 3, "disagree": 0}, "mean_difference": 10.8, "mean_absolute_difference_as_percent_of_the_mean_size": 7.2, "mean_absolute_difference_in_changes_between_members_as_percent_of_their_mean_size": 1.2}, "PBEsol against r²SCAN+rVV10": {"on_each_member's_sign": {"agree": 3, "disagree": 0}, "on_each_pair's_order": {"agree": 3, "disagree": 0}, "mean_difference": 1.57, "mean_absolute_difference_as_percent_of_the_mean_size": 1.0, "mean_absolute_difference_in_changes_between_members_as_percent_of_their_mean_size": 9.1}, "LDA against r²SCAN+rVV10": {"on_each_member's_sign": {"agree": 3, "disagree": 0}, "on_each_pair's_order": {"agree": 3, "disagree": 0}, "mean_difference": 0.7, "mean_absolute_difference_as_percent_of_the_mean_size": 1.6, "mean_absolute_difference_in_changes_between_members_as_percent_of_their_mean_size": 17.6}, "HSE06 against r²SCAN+rVV10": {"on_each_member's_sign": {"agree": 3, "disagree": 0}, "on_each_pair's_order": {"agree": 3, "disagree": 0}, "mean_difference": 27.9, "mean_absolute_difference_as_percent_of_the_mean_size": 18.5, "mean_absolute_difference_in_changes_between_members_as_percent_of_their_mean_size": 9.4}}}, {"quantity": "the barrier on the lowest free path found, in meV per formula unit", "methods_and_checks": ["DFT, from structures that the learned potential PET-MAD proposed. Each semilocal functional has its own relaxations, and any other method is a single point on those of r²SCAN+rVV10. A film is a bulk cell, strained from its own composition's stress-free polar phase. A barrier is its top over the starting state, so it leaves out the larger climb from any lower structure on the way. On a free path the rows of atoms needn't reverse in step, so its barrier depends on the cell's size. The main method is r²SCAN+rVV10. The other methods have only the saddle that is highest in the main one. Barriers have no measured values. The nearest checks against measurements follow, for r²SCAN+rVV10. The steepest slope of a uniform reversal's energy against its polarisation, on the route where it's least, against the coercive fields along c of (111) HfO2 films with Ce, Y or Zr: 7.7 times as large on 5 values (mark 50%). This missed our marks. Films switch by nuclei and moving walls."], "members": [{"member": "Hf0.5Zr0.5O2", "r²SCAN+rVV10": 44.3, "r²SCAN": 44.6, "PBEsol": 42.3, "LDA": 37.5, "HSE06": 43.0}, {"member": "HfO2", "r²SCAN+rVV10": 52.9, "r²SCAN": 52.5, "PBEsol": 50.4, "LDA": 53.7, "HSE06": 51.0}, {"member": "ZrO2", "r²SCAN+rVV10": 27.2, "r²SCAN": 27.7, "PBEsol": 26.8, "LDA": 21.1, "HSE06": 27.2}], "agreement": {"margin": 2.0, "all methods": {"on_each_member's_sign": {"agree": 3, "disagree": 0}, "on_each_pair's_order": {"agree": 3, "disagree": 0}}, "r²SCAN against r²SCAN+rVV10": {"on_each_member's_sign": {"agree": 3, "disagree": 0}, "on_each_pair's_order": {"agree": 3, "disagree": 0}, "mean_difference": 0.133, "mean_absolute_difference_as_percent_of_the_mean_size": 1.0, "mean_absolute_difference_in_changes_between_members_as_percent_of_their_mean_size": 3.5}, "PBEsol against r²SCAN+rVV10": {"on_each_member's_sign": {"agree": 3, "disagree": 0}, "on_each_pair's_order": {"agree": 3, "disagree": 0}, "mean_difference": -1.63, "mean_absolute_difference_as_percent_of_the_mean_size": 3.9, "mean_absolute_difference_in_changes_between_members_as_percent_of_their_mean_size": 8.2}, "LDA against r²SCAN+rVV10": {"on_each_member's_sign": {"agree": 3, "disagree": 0}, "on_each_pair's_order": {"agree": 3, "disagree": 0}, "mean_difference": -4.03, "mean_absolute_difference_as_percent_of_the_mean_size": 11.0, "mean_absolute_difference_in_changes_between_members_as_percent_of_their_mean_size": 29.6}, "HSE06 against r²SCAN+rVV10": {"on_each_member's_sign": {"agree": 3, "disagree": 0}, "on_each_pair's_order": {"agree": 3, "disagree": 0}, "mean_difference": -1.07, "mean_absolute_difference_as_percent_of_the_mean_size": 2.6, "mean_absolute_difference_in_changes_between_members_as_percent_of_their_mean_size": 7.4}}}, {"quantity": "the polarisation that reverses by the tetragonal structure, in μC/cm²", "methods_and_checks": ["DFT, from structures that the learned potential PET-MAD proposed. Each semilocal functional has its own relaxations, and any other method is a single point on those of r²SCAN+rVV10. A film is a bulk cell, strained from its own composition's stress-free polar phase. The nearest checks against measurements follow, for r²SCAN+rVV10. The polarisation by the tetragonal route, against spontaneous ones inferred from Y-doped HfO2 films: 12% off on 3 values (mark 20%). This met our marks. That polarisation, against √3 times the remanent one of (111) HfO2 films with Ce, Y or Zr: 2.1 times as large on 5 values (mark 20%); the changes are 46% off; 2 of 2 go the right way. This missed our marks. A remanent value counts only the part of a film that is polar and switches."], "members": [{"member": "Hf0.5Zr0.5O2", "r²SCAN+rVV10": 48.8, "r²SCAN": 47.3, "PBEsol": 49.6, "LDA": 51.3}, {"member": "HfO2", "r²SCAN+rVV10": 49.4, "r²SCAN": 47.9, "PBEsol": 49.9, "LDA": 52.1}, {"member": "ZrO2", "r²SCAN+rVV10": 48.5, "r²SCAN": 46.8, "PBEsol": 49.4, "LDA": 50.9}], "agreement": {"margin": 0.3, "all methods": {"on_each_member's_sign": {"agree": 3, "disagree": 0}, "on_each_pair's_order": {"agree": 1, "disagree": 0, "too_close_to_tell": 2}}, "r²SCAN against r²SCAN+rVV10": {"on_each_member's_sign": {"agree": 3, "disagree": 0}, "on_each_pair's_order": {"agree": 2, "disagree": 0, "too_close_to_tell": 1}, "mean_difference": -1.57, "mean_absolute_difference_as_percent_of_the_mean_size": 3.2, "mean_absolute_difference_in_changes_between_members_as_percent_of_their_mean_size": 22.2}, "PBEsol against r²SCAN+rVV10": {"on_each_member's_sign": {"agree": 3, "disagree": 0}, "on_each_pair's_order": {"agree": 1, "disagree": 0, "too_close_to_tell": 2}, "mean_difference": 0.733, "mean_absolute_difference_as_percent_of_the_mean_size": 1.5, "mean_absolute_difference_in_changes_between_members_as_percent_of_their_mean_size": 44.4}, "LDA against r²SCAN+rVV10": {"on_each_member's_sign": {"agree": 3, "disagree": 0}, "on_each_pair's_order": {"agree": 2, "disagree": 0, "too_close_to_tell": 1}, "mean_difference": 2.53, "mean_absolute_difference_as_percent_of_the_mean_size": 5.2, "mean_absolute_difference_in_changes_between_members_as_percent_of_their_mean_size": 33.3}}}, {"quantity": "the polarisation that reverses across the cation planes, in μC/cm²", "methods_and_checks": ["DFT, from structures that the learned potential PET-MAD proposed. Each semilocal functional has its own relaxations, and any other method is a single point on those of r²SCAN+rVV10. A film is a bulk cell, strained from its own composition's stress-free polar phase. The nearest checks against measurements follow, for r²SCAN+rVV10. The polarisation by the tetragonal route, against spontaneous ones inferred from Y-doped HfO2 films: 12% off on 3 values (mark 20%). This met our marks. That polarisation, against √3 times the remanent one of (111) HfO2 films with Ce, Y or Zr: 2.1 times as large on 5 values (mark 20%); the changes are 46% off; 2 of 2 go the right way. This missed our marks. A remanent value counts only the part of a film that is polar and switches."], "members": [{"member": "Hf0.5Zr0.5O2", "r²SCAN+rVV10": 66.0, "r²SCAN": 67.1, "PBEsol": 65.7, "LDA": 65.8}, {"member": "HfO2", "r²SCAN+rVV10": 66.6, "r²SCAN": 67.7, "PBEsol": 66.3, "LDA": 66.1}, {"member": "ZrO2", "r²SCAN+rVV10": 65.3, "r²SCAN": 66.6, "PBEsol": 65.2, "LDA": 65.4}], "agreement": {"margin": 0.3, "all methods": {"on_each_member's_sign": {"agree": 3, "disagree": 0}, "on_each_pair's_order": {"agree": 2, "disagree": 0, "too_close_to_tell": 1}}, "r²SCAN against r²SCAN+rVV10": {"on_each_member's_sign": {"agree": 3, "disagree": 0}, "on_each_pair's_order": {"agree": 3, "disagree": 0}, "mean_difference": 1.17, "mean_absolute_difference_as_percent_of_the_mean_size": 1.8, "mean_absolute_difference_in_changes_between_members_as_percent_of_their_mean_size": 15.4}, "PBEsol against r²SCAN+rVV10": {"on_each_member's_sign": {"agree": 3, "disagree": 0}, "on_each_pair's_order": {"agree": 3, "disagree": 0}, "mean_difference": -0.233, "mean_absolute_difference_as_percent_of_the_mean_size": 0.4, "mean_absolute_difference_in_changes_between_members_as_percent_of_their_mean_size": 15.4}, "LDA against r²SCAN+rVV10": {"on_each_member's_sign": {"agree": 3, "disagree": 0}, "on_each_pair's_order": {"agree": 2, "disagree": 0, "too_close_to_tell": 1}, "mean_difference": -0.2, "mean_absolute_difference_as_percent_of_the_mean_size": 0.4, "mean_absolute_difference_in_changes_between_members_as_percent_of_their_mean_size": 46.2}}}]}